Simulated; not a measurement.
{"formula": "Eu3Ga2P4", "space_group": "C2/c", "property": "magnetic ground state among collinear orders", "method": {"name": "r²SCAN", "program": "dft", "known_error": "On compounds whose moments are Eu's in our tests, it told rightly whether a magnet has a net moment or is an antiferromagnet in 40 of 65, gave a net moment to 25 of the 51 antiferromagnets, and gave moments to all 6 that have no magnetic order. Its competing phases and elements may have used one too. Put on one zero, their energies agreed within 0.13 meV per atom in nine of ten, but about one magnetic run in fifty ended in another state."}, "notes": ["The moments are spins alone, and a site's is that within a sphere whose radius is about 0.4 of its atom's shortest bond.", "A label such as Eu1 counts that element's sites, in the structure's order.", "The polarisation is averaged over about 0.1 eV.", "r²SCAN can make the volume of a compound of divalent Eu 5% too small.", "r²SCAN can choose the wrong magnetic order in a metal."], "caution": "Some of these results are doubtful; see the notes after them.", "values": {"magnetic_order": "ferromagnetic", "kind_of_order_is_decided_in_this_method": true, "net_moment_μB_per_formula_unit": 21.0, "magnetisation_T": 1.16, "site_moments_μB": {"Eu1": 6.76, "Eu2": 6.82, "P1": -0.05, "P2": -0.04}, "spin_polarisation_at_fermi_level_percent": 100, "whole_band_gap_of_the_insulating_spin_eV": 1.55, "list_of_orders": [{"order": "parallel spins", "energy_meV_per_magnetic_atom": 0}, {"order": "spins opposed in none of the Eu1–Eu2 pairs at 3.66 Å, none of the Eu1–Eu1 pairs at 3.84 Å and 1/3 of the Eu2–Eu2 pairs at 4.15 Å", "energy_meV_per_magnetic_atom": 10.3}, {"order": "spins opposed in none of the Eu1–Eu2 pairs at 3.66 Å, half of the Eu1–Eu1 pairs at 3.84 Å and half of the Eu2–Eu2 pairs at 4.15 Å", "energy_meV_per_magnetic_atom": 16.6}, {"order": "spins opposed in all of the Eu1–Eu2 pairs at 3.66 Å, none of the Eu1–Eu1 pairs at 3.84 Å and none of the Eu2–Eu2 pairs at 4.15 Å", "energy_meV_per_magnetic_atom": 22}]}, "structure": {"cell": {"a": 12.906, "b": 10.056, "c": 6.53, "beta": 90.76}, "sites": [["Eu", "4e", 0, 0.1005, 0.25], ["Eu", "8f", 0.1212, 0.373, 0.9688], ["Ga", "8f", 0.2033, 0.1215, 0.5887], ["P", "8f", 0.116, 0.3253, 0.4769], ["P", "8f", 0.1558, 0.0855, 0.9339]], "relaxed_in": "r²SCAN", "starting_structure": "a measured one from the Crystallography Open Database"}, "ground_state": {"method": "r²SCAN", "program": "dft", "energy_above_hull_meV_per_atom": 5}, "notes_on_the_results": {"notes": ["By their coarse meshes of k-points, the list's energies can be several meV off.", "The crystal lies 5 meV per atom above another structure of this formula, one built by analogy with a form of Eu₃In₂P₄, in space group Pnnm.", "This is the lowest state found from ten collinear starts. The list's distances and energies, per Eu, are from rougher runs with fewer k-points, on the structure relaxed from parallel spins. With the full k-points, and relaxed only where that promised a gain, the best other state lies 10.3 meV per Eu higher. The list leaves out further states, from +18.3 up.", "It is a half-metal, with its gap in the minority spin. r²SCAN puts europium's filled 4f states too high, which often closes a gap, and then makes its magnetic order and spin polarisation unreliable. In that functional the crystal's electrons nearly fill whole bands, so the real one may well be a semiconductor."]}}